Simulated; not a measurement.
{"series": "Capture at the levels of N_As–v_Ga in zinc-blende GaAs", "what_changes": "the charge", "about": "These values are gathered from the members' own records, and the series may have further members that aren't given here. A pair of members is compared in the methods that have both. The methods disagree on it if two put it in opposite orders, each by more than any stated margin, and it's otherwise too close to tell if one is within that margin. Signs are counted likewise. A percentage is null where the mean size is within the margin. Agreement between methods doesn't show that they're right.", "quantities": [{"quantity": "the level above the valence band, in eV", "methods_and_checks": ["DFT, in supercells of 120 to 224 sites, with the screened hybrid HSE06, r²SCAN with 1/ε∞ of exact exchange (DD-r²SCAN), the middle-range hybrid HISS and plain r²SCAN. Each has its own band edges and its own curves, along the line between the two charges' minima. A small v is a vacancy. HSE06's levels passed their lab check, missing 55 measured ones, mostly in Si, Ge and GaN, by 0.13 eV on average (10% of the gap), while HISS's and r²SCAN's failed it. HSE06's differences within a host missed by 0.14 eV, nearly their own mean size, its only three in oxides were about 0.4 eV too shallow, and no gate oxide or silicon nitride was checked."], "members": [{"member": "(-1/-2)", "note": "Its own record has further notes.", "HSE06": 0.38, "DD-r²SCAN": 0.4, "HISS": 0.58, "r²SCAN": 0.23}, {"member": "(-2/-3)", "HSE06": 0.68, "DD-r²SCAN": 0.7, "HISS": 0.89, "r²SCAN": 0.53}], "agreement": {"margin": 0.03, "all methods": {"on_each_member's_sign": {"disagree": 0}, "on_each_pair's_order": {"disagree": 0}}, "DD-r²SCAN against HSE06": {"on_each_member's_sign": {"disagree": 0}, "on_each_pair's_order": {"disagree": 0}, "mean_difference": 0.02, "mean_absolute_difference_as_percent_of_the_mean_size": 3.8, "mean_absolute_difference_in_changes_between_members_as_percent_of_their_mean_size": 0.0}, "HISS against HSE06": {"on_each_member's_sign": {"disagree": 0}, "on_each_pair's_order": {"disagree": 0}, "mean_difference": 0.205, "mean_absolute_difference_as_percent_of_the_mean_size": 38.7, "mean_absolute_difference_in_changes_between_members_as_percent_of_their_mean_size": 3.3}, "r²SCAN against HSE06": {"on_each_member's_sign": {"disagree": 0}, "on_each_pair's_order": {"disagree": 0}, "mean_difference": -0.15, "mean_absolute_difference_as_percent_of_the_mean_size": 28.3, "mean_absolute_difference_in_changes_between_members_as_percent_of_their_mean_size": 0.0}}}, {"quantity": "the mean of the two charges' relaxation energies, in eV", "methods_and_checks": ["DFT, in supercells of 120 to 224 sites, with the screened hybrid HSE06, r²SCAN with 1/ε∞ of exact exchange (DD-r²SCAN), the middle-range hybrid HISS and plain r²SCAN. Each has its own band edges and its own curves, along the line between the two charges' minima. A small v is a vacancy. These missed their lab check: 20 in HSE06, mostly in GaN, were too large by 0.17 eV on average (53% of their mean), as an offset and not a factor, though changes within a host were good to 28%."], "members": [{"member": "(-1/-2)", "note": "Its own record has further notes. HSE06's and DD-r²SCAN's rest on an extended curve."}, {"member": "(-2/-3)"}]}, {"quantity": "the classical barrier to capturing an electron, in eV, where the level is in the gap and the curves give one under 2.5", "methods_and_checks": ["DFT, in supercells of 120 to 224 sites, with the screened hybrid HSE06, r²SCAN with 1/ε∞ of exact exchange (DD-r²SCAN), the middle-range hybrid HISS and plain r²SCAN. Each has its own band edges and its own curves, along the line between the two charges' minima. A small v is a vacancy. These missed their lab check: half of 16 in HSE06 were 0.12 to 2.3 eV where the measured activation energy is under 0.09, so a high one doesn't show that the real capture is slow."], "members": [{"member": "(-1/-2)", "note": "Its own record has further notes. HSE06's, DD-r²SCAN's and r²SCAN's rest on an extended curve."}, {"member": "(-2/-3)"}]}, {"quantity": "the classical barrier to capturing a hole, in eV, where the level is in the gap and the curves give one under 2.5", "methods_and_checks": ["DFT, in supercells of 120 to 224 sites, with the screened hybrid HSE06, r²SCAN with 1/ε∞ of exact exchange (DD-r²SCAN), the middle-range hybrid HISS and plain r²SCAN. Each has its own band edges and its own curves, along the line between the two charges' minima. A small v is a vacancy. These missed their lab check: half of 16 in HSE06 were 0.12 to 2.3 eV where the measured activation energy is under 0.09, so a high one doesn't show that the real capture is slow."], "members": [{"member": "(-1/-2)", "note": "Its own record has further notes. HSE06's, DD-r²SCAN's and r²SCAN's rest on an extended curve."}, {"member": "(-2/-3)", "note": "HSE06's is 0.6 to 1.0, by where the extension begins. r²SCAN's rests on an extended curve."}]}]}